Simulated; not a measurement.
{"formula": "Sc4RhZnGa2", "space_group": "R-3m", "property": "plasma frequency and Fermi velocity", "method": {"name": "r²SCAN", "program": "The DFT code and BoltzTraP2 26.3.1", "known_error": "In our tests on 28 metals, its plasma frequencies missed the measured ones by 13% in the median and were mostly too high, most of all in the magnets Fe and FeSn, at 1.7 and 2.6 times the measured."}, "notes": ["BoltzTraP2 interpolated the bands from 396 irreducible k-points. The sums over the Fermi surface are at 300 K, without spin–orbit coupling. The plasma frequency is Drude's, unscreened. All electrons are taken to have one mean free path λ, which isn't calculated. Correlations that make electrons heavier are left out."], "structure": {"cell": {"a": 4.681, "c": 22.827}, "sites": [["Sc", "6c", 0, 0, 0.1221], ["Sc", "6c", 0, 0, 0.3728], ["Rh", "3a", 0, 0, 0], ["Zn", "3b", 0, 0, 0.5], ["Ga", "6c", 0, 0, 0.2479]], "relaxed_in": "r²SCAN", "starting_structure": "a calculated one from the Alexandria database"}, "values": {"plasma_frequency_eV": 3.52, "rms_fermi_velocity_1e5_m_per_s": 4.11, "resistivity_times_mean_free_path_1e-16_ohm_m2": 17.6, "lowest_plasma_frequency_eV": 3.42, "highest_plasma_frequency_eV": 3.72, "resistivity_times_mean_free_path_along_best_axis_1e-16_ohm_m2": 16.2, "resistivity_times_mean_free_path_along_worst_axis_1e-16_ohm_m2": 18.4}, "ground_state": {"method": "r²SCAN", "program": "dft", "energy_above_hull_meV_per_atom": 28, "magnetic_order": "none"}, "notes_on_the_results": {"notes": ["The plasma frequency is 3.42 eV in the ab plane and 3.72 along c, with a root mean square of 3.52. On their own k-mesh, these sums have 0.51 states per eV and atom at the Fermi level.", "The resistivity times λ is 18.4 × 10⁻¹⁶ Ω m² in the ab plane and 16.2 along c, with a harmonic mean of 17.6."]}, "run_times": {"this_property": ["r²SCAN single point with band energies, 2 runs (8 atoms, 338 k-points): 13 s (bands at 58 k-points) and 20 s (bands at 144 k-points) on 4 vCPUs (AMD EPYC).", "r²SCAN single point with band energies, 3 runs (8 atoms, 338 k-points): from 11 s (bands at 396 k-points) to 15 s (bands at 320 k-points) on 16 vCPUs (AMD EPYC), summing to 40 s.", "BoltzTraP2, band interpolation and Boltzmann transport, 3 runs (8 atoms, 5 bands): from 4 s (396 irreducible k-points) to 5 s (144 irreducible k-points) on 4 vCPUs (AMD EPYC), summing to 14 s.", "Together these used 14 vCPU-minutes."]}}